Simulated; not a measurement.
{"formula": "GaSb", "space_group": "P6_3mc", "property": "point defect", "of": {"defect": "Fe on Ga's site"}, "method": {"name": "r²SCAN+rVV10 supercell at one k-point, searched from several starting structures in PBEsol, corrected for its size, and set against HSE06's band edges", "program": "VASP 6.6.1, with our DFT code for the band edges and the permittivity, and pydefect 0.10.1 for the correction", "known_error": "Twenty-nine levels of Ti to Cu, nearly all in tetrahedral semiconductors, were 0.2 eV from measured ones on average, but both in gaps of over 3.5 eV were 0.8 too high; formation energies were 0.5 eV off for Schottky and Frenkel pairs, nearly all in halides, and a like calculation of neutral oxygen vacancies was 0.8 eV off."}, "notes": ["Where Fe has a partly filled d or f shell, its levels are less sure, since r²SCAN misplaces such a shell.", "The remaining notes are on the crystal's structure and ground state.", "The ground state's two gaps alone don't show whether spin–orbit coupling has inverted the bands.", "With spin–orbit coupling a gap in r²SCAN+rVV10 is usually too narrow, unless the bands are inverted, so it needn't be nearer the real one than the gap without."], "caution": "Some of these results are doubtful; see the notes after them.", "structure": {"cell": {"a": 4.301, "c": 7.094}, "sites": [["Ga", "2b", "1/3", "2/3", 0], ["Sb", "2b", "1/3", "2/3", 0.3737]], "relaxed_in": "r²SCAN+rVV10", "starting_structure": "a calculated one from the Materials Project"}, "values": {"host_band_gap_eV": 0.74, "stable_charges": [0, -1], "transition_levels": [{"charges": "0/-1", "above_valence_band_eV": 0.14, "below_conduction_band_eV": 0.6}], "formation_energy_with_fermi_level_at_valence_band_top_eV": {"+1": 1.96, "0": 1.33, "-1": 1.48, "-2": 2.28}, "formation_energy_with_fermi_level_in_mid_gap_eV": 1.11, "growth_for_these_energies": {"favours_the_defect": "most", "chemical_potentials_from_elements_at_0_K_eV": {"Fe": -0.05, "Ga": -0.39}, "in_equilibrium_with": ["elemental Sb", "solid Fe₃Ga from the Materials Project"]}, "unpaired_electrons": {"0": 5, "-1": 4}}, "ground_state": {"method": "r²SCAN+rVV10", "program": "our DFT code", "energy_above_hull_meV_per_atom": 12, "magnetic_order": "none"}, "notes_on_the_results": {"notes": ["Charges from +1 to −3 were calculated, in a supercell of 48 atoms whose images lie 11.2 Å apart. There, at one mean-value k-point, away from Γ, VASP relaxed 25 defect structures with PBEsol, and then, with r²SCAN+rVV10, the best at each charge that the defect held. A relaxation stops, often at its first step in the second functional, once it is predicted to gain under 4 meV more in the first or 8 meV in the second, and that gain is counted. One that runs out of steps may have up to 50 meV left. The size correction (after Kumagai and Oba) uses a static permittivity of 14.8 to 15.3 by axis. Across a direct gap of only 0.45 eV that permittivity may be too large, and so the correction too small.", "Aligned by the mean electrostatic potential, HSE06's valence-band top lies 0.13 eV below r²SCAN+rVV10's, and its conduction-band bottom 0.20 eV above r²SCAN+rVV10's, whose gap is 0.41 eV with the supercell's settings. These values leave out spin–orbit coupling, which narrows the ground state's gap by 0.23 eV. Unless it is said below, a deep level stays put while those edges move, so its depth changes by that edge's shift.", "At a charge of −1, with four unpaired electrons and 92% of the atoms' spin on one Fe, it has 4 Sb at 2.58 Å, where Ga had 4 Sb at 2.64 Å. At a charge of 0, with five unpaired electrons and 83% of the atoms' spin on one Fe, it has 4 Sb at 2.60 Å, where Ga had 4 Sb at 2.64 Å.", "At a charge of +1, where it isn't stable, the last carriers may be the band's own, which only so small a cell holds near the defect. Only the nearest neighbours are listed, so longer bonds may be left out.", "The remaining notes are on the crystal's structure and ground state.", "The crystal lies 12 meV per atom above another structure of this formula, one from the Materials Project in space group F-43m.", "In r²SCAN+rVV10, a gap as narrow as this crystal's is often half the real one, or less."]}, "run_times": {"this_property": ["Our DFT code, r²SCAN single point, 2 runs (4 atoms): 6 s (108 k-points) and 9 s (486 k-points) on 4 vCPUs.", "Our DFT code, r²SCAN single point with band energies, 2 runs (4 atoms, 245 k-points): 7 s (bands at 15 k-points) and 12 s (bands at 112 k-points) on 4 vCPUs (Intel Xeon).", "Our DFT code, HSE06 single point with band energies (4 atoms, 196 k-points, bands at 2 k-points): 27 s on 16 vCPUs (AMD EPYC).", "Our DFT code, r²SCAN single point with band energies (4 atoms, 196 k-points, bands at 4 k-points): 6 s on 4 vCPUs (AMD EPYC).", "Our DFT code, r²SCAN DFPT Γ-point phonons, permittivity and Born charges with their ground state (4 atoms, 486 k-points, 1,568-point k-mesh for the density and further k-points of its own for the field's response): 68 s on 16 vCPUs (AMD EPYC).", "pydefect, finite-size charge corrections, 27 runs: 2 to 3 s each on 4 vCPUs, summing to 62 s.", "Its runs, timed or not, include those on the perfect crystal, and any on an element, but not those behind its hull of competing phases."]}}